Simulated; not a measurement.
{"material": "amorphous SiO₂/largely crystalline HfO₂ with an oxide layer of Ca, at 3.6×10¹⁴ cations/cm²", "family": "thinner and thicker dipole layers between amorphous silica and largely crystalline hafnia", "design": {"dopant": "Ca", "codopant": null, "share": 50, "cations": 4}, "added_cations_1e14_per_cm2": {"Ca": 3.63}, "method": "Learned potentials made this structure. NEP89 quenched the two films, and PET-MAD relaxed them, and then, with every mass set to 25 u, melted the middle of the stack at 5000 K, held it at 3200 K for 4.5 ps, cooled it to 1400 K in 9 ps and then to 100 K, and relaxed it. r²SCAN at 500 eV (PAW, Γ point, dipole correction) then relaxed it for up to 12 steps, towards 0.12 eV/Å. Atoms tagged 0 stayed where the potentials put them, and those tagged 2 moved as one body. The undoped stacks' and crystalline oxides' values were calculated beforehand in the DFT code, with the same PAW files. A threshold shift is the vacuum step of a blank, which is the same stack with a layer of HfO₂, less this stack's. The blank's layer has as many cations as this one. What HSE06 adds to the blank is taken from a blank with eight. No cell was tested for whether bonds still join the silica to the hafnia.", "check_against_measurements": "At this dose the method failed its check. With La, Al and Y, mean shifts from the blank were 0.165 V off, where predicting no shift gives 0.166, though the three came out in the measured order. From the stack with no layer, which wasn't the check's zero, they were 0.05 V off. The measured values were interpolated or scaled from other doses, and the other elements and quantities are unchecked at this one. No measured shift was compared for Ca.", "limits": "There is no silicon channel, gate metal or fixed charge, and the layer was put at the interface by hand. The potentials have no explicit long-range electrostatics. PET-MAD's energies favour large dipoles more than r²SCAN's do, so it probably exaggerates differences between layers. The slab's free faces can set its gap. The melt's height is fixed by an assumed volume for each oxide, which the added thickness mostly repeats.", "note": "This is one small glass. Its step scatters from glass to glass by 0.6 to 1.2 V, depending on the layer, so only the mean of many is a prediction. A state's shares are as the DFT code divides it among the atoms, and another division would give other shares.", "zero_of_the_shifts": "The blank only adds HfO₂ to HfO₂, which should shift nothing, yet its vacuum step lies 0.21 ± 0.05 V from that of the stack with no layer, for an unknown cause. So the zero of these shifts is unsure by about that much, and those from the blank were mostly more negative than the measured ones.", "threshold_shift_of_all_cells_V": {"mean": -0.455, "standard_error": 0.08, "cells": 128, "mean_from_the_stack_with_no_layer": -0.241}, "r2SCAN": {"vacuum_step_hafnia_less_silica_eV": -2.201, "slab_gap_eV": 3.137, "highest_filled_state_shares": {"O": 0.94, "Si": 0.05, "Hf": 0.0, "Ca": 0.02}, "lowest_empty_state_shares": {"O": 0.4, "Si": 0.0, "Hf": 0.6, "Ca": 0.0}, "threshold_shift_V": 0.323, "largest_force_left_eV_per_angstrom": 0.114, "dopants": {"Ca": {"effective_coordination_number": 4.58, "oxygen_bond_angstrom": 2.318, "share_of_its_oxygens_on_Si": 0.82, "share_of_its_oxygens_on_Hf": 0.41}}, "Si_O_Si_bridges": 42, "oxygens_on_one_Si": 12, "O_O_bonds": 0}, "structure_from_the_learned_potentials": {"cell_angstrom": [10.5, 10.5, 28.0], "elements": "O Si Si O O Si Si O O Si O O O O O O Si Si O O O O O Si O O O O O Si O O Si Si Si O O O O O Si O Si O O Si O Si O O O O O O Si Si Si O Si O Si O O O O O Si Si Si O O O O O Hf O O O O O Hf O Hf O Hf O O O O Hf O O O O O Hf O Hf Hf O Hf O O Hf Hf O O O O Hf O O Hf O O Hf Hf O Hf Hf O Hf Hf O O O Hf O O O O Hf O Hf O O Hf Hf O O O O O O O Ca Ca O Ca O O Ca", "tags": "10001001011011011111001100001111101001110010110010011001110010110010011122221221212122121122222112222121121211221221121211111121211221122211111111111111", "positions_angstrom": [[9.683, 2.572, 12.96], [0.858, 0.258, 6.733], [0.683, 7.931, 6.386], [0.767, 7.976, 8.016], [6.313, 10.0, 12.166], [5.648, 7.048, 6.64], [1.409, 3.101, 6.798], [9.75, 5.175, 11.86], [6.904, 7.275, 5.588], [3.283, 1.745, 13.996], [9.231, 10.385, 12.453], [8.52, 2.298, 8.261], [4.078, 1.964, 12.597], [2.411, 0.503, 11.134], [2.857, 6.079, 8.105], [2.414, 0.374, 13.718], [9.908, 3.535, 11.674], [3.628, 1.628, 11.063], [8.734, 3.222, 10.693], [1.968, 8.176, 9.964], [10.346, 3.455, 6.54], [1.143, 9.414, 5.851], [2.188, 2.917, 14.198], [10.023, 9.209, 11.644], [4.306, 6.373, 5.984], [8.108, 4.556, 7.039], [7.948, 8.412, 7.672], [8.141, 2.042, 5.788], [9.501, 7.668, 11.558], [7.74, 2.656, 9.618], [7.274, 6.324, 11.809], [0.787, 3.118, 10.966], [3.774, 7.974, 14.048], [8.178, 8.204, 6.052], [6.194, 0.15, 10.733], [1.36, 10.481, 8.256], [1.685, 6.778, 5.858], [3.256, 2.995, 10.322], [6.401, 9.37, 9.69], [0.963, 9.154, 12.457], [8.206, 0.493, 6.341], [6.148, 6.028, 7.788], [9.368, 1.101, 13.572], [6.993, 0.261, 7.436], [3.334, 4.631, 15.737], [2.39, 9.948, 12.348], [1.627, 2.932, 8.385], [8.802, 3.104, 6.864], [10.237, 9.676, 10.108], [5.395, 8.51, 7.369], [6.852, 3.969, 9.29], [7.204, 1.315, 10.284], [4.03, 6.653, 10.444], [9.749, 0.4, 6.856], [2.838, 5.842, 6.511], [1.848, 3.67, 9.863], [8.639, 6.248, 11.076], [2.402, 7.164, 14.012], [6.639, 9.308, 8.105], [1.596, 1.596, 6.165], [1.89, 3.987, 15.375], [2.412, 4.269, 6.226], [3.62, 8.962, 12.638], [4.774, 0.809, 10.314], [9.667, 7.594, 5.862], [8.064, 9.692, 5.346], [2.683, 6.623, 9.66], [0.899, 9.18, 9.107], [7.376, 5.182, 8.357], [8.44, 5.974, 9.429], [0.538, 4.851, 15.1], [1.74, 5.283, 10.085], [4.564, 6.52, 20.842], [4.234, 8.269, 22.653], [3.085, 10.02, 22.227], [7.043, 4.77, 22.607], [9.004, 2.969, 16.829], [9.487, 8.273, 22.65], [7.085, 10.023, 20.647], [0.222, 9.969, 16.996], [0.422, 1.27, 21.12], [8.33, 1.064, 18.307], [5.678, 4.769, 21.128], [8.299, 8.191, 18.553], [3.088, 3.019, 22.224], [1.79, 4.775, 22.603], [3.821, 3.247, 18.08], [7.091, 6.514, 20.645], [6.116, 3.058, 16.918], [7.126, 9.899, 18.433], [4.561, 3.02, 20.834], [4.56, 10.022, 20.842], [9.813, 6.523, 20.837], [1.789, 1.27, 22.593], [9.486, 4.775, 22.653], [1.517, 10.056, 18.548], [2.901, 8.595, 18.219], [8.341, 6.52, 22.23], [5.676, 1.272, 21.132], [9.484, 1.266, 22.648], [8.34, 3.021, 22.235], [10.479, 0.793, 14.727], [1.836, 3.024, 20.641], [1.957, 2.818, 18.547], [4.805, 4.764, 17.104], [7.092, 3.02, 20.649], [2.895, 0.924, 17.91], [9.812, 3.024, 20.845], [0.629, 1.349, 19.042], [9.2, 0.93, 16.348], [9.806, 10.02, 20.832], [7.045, 8.27, 22.599], [10.025, 4.752, 17.09], [1.836, 10.017, 20.64], [1.84, 6.519, 20.64], [7.468, 2.961, 18.451], [7.33, 6.377, 18.467], [4.23, 1.274, 22.653], [4.593, 8.105, 17.251], [3.088, 6.519, 22.228], [3.633, 6.242, 17.893], [4.732, 1.463, 17.232], [1.844, 6.736, 18.564], [5.329, 7.642, 13.919], [0.905, 4.732, 18.844], [9.936, 8.119, 14.919], [0.427, 4.774, 21.126], [0.62, 6.661, 17.048], [1.793, 8.272, 22.597], [8.576, 4.684, 18.697], [0.538, 8.286, 19.062], [8.34, 10.019, 22.229], [7.042, 1.274, 22.608], [9.562, 8.079, 16.817], [5.784, 8.238, 18.975], [4.233, 4.766, 22.648], [0.426, 8.274, 21.122], [5.674, 8.271, 21.128], [8.061, 1.06, 14.562], [5.896, 1.296, 18.971], [5.979, 4.776, 18.94], [8.107, 9.69, 16.506], [5.546, 10.018, 17.058], [4.24, 1.526, 15.266], [1.265, 3.232, 16.73], [5.56, 7.638, 11.576], [6.642, 9.637, 14.323], [5.94, 6.526, 16.902], [1.306, 9.372, 15.024], [8.63, 6.241, 16.775], [3.658, 8.754, 15.525], [0.354, 6.543, 13.563]]}, "structure_after_r2SCAN": {"cell_angstrom": [10.5, 10.5, 28.0], "elements": "O Si Si O O Si Si O O Si O O O O O O Si Si O O O O O Si O O O O O Si O O Si Si Si O O O O O Si O Si O O Si O Si O O O O O O Si Si Si O Si O Si O O O O O Si Si Si O O O O O Hf O O O O O Hf O Hf O Hf O O O O Hf O O O O O Hf O Hf Hf O Hf O O Hf Hf O O O O Hf O O Hf O O Hf Hf O Hf Hf O Hf Hf O O O Hf O O O O Hf O Hf O O Hf Hf O O O O O O O Ca Ca O Ca O O Ca", "tags": "10001001011011011111001100001111101001110010110010011001110010110010011122221221212122121122222112222121121211221221121211111121211221122211111111111111", "positions_angstrom": [[9.583, 2.544, 12.945], [0.858, 0.258, 6.733], [0.683, 7.931, 6.386], [0.767, 7.976, 8.016], [6.244, 9.958, 12.162], [5.648, 7.048, 6.64], [1.409, 3.101, 6.798], [9.689, 5.15, 11.843], [6.904, 7.275, 5.588], [3.023, 1.711, 13.954], [9.142, 10.375, 12.398], [8.52, 2.298, 8.261], [3.925, 1.915, 12.624], [2.343, 0.446, 11.1], [2.857, 6.079, 8.105], [2.199, 0.322, 13.67], [9.878, 3.511, 11.669], [3.556, 1.582, 11.066], [8.755, 3.195, 10.643], [1.948, 8.175, 9.977], [10.346, 3.455, 6.54], [1.143, 9.414, 5.851], [1.894, 2.86, 14.1], [9.914, 9.181, 11.597], [4.306, 6.373, 5.984], [8.108, 4.556, 7.039], [7.948, 8.412, 7.672], [8.141, 2.042, 5.788], [9.372, 7.653, 11.53], [7.72, 2.644, 9.606], [7.195, 6.229, 11.764], [0.784, 3.117, 11.0], [3.586, 7.876, 14.002], [8.178, 8.204, 6.052], [6.159, 0.138, 10.737], [1.36, 10.481, 8.256], [1.685, 6.778, 5.858], [3.224, 2.957, 10.33], [6.402, 9.377, 9.689], [0.838, 9.084, 12.425], [8.206, 0.493, 6.341], [6.148, 6.028, 7.788], [9.214, 1.076, 13.531], [6.993, 0.261, 7.436], [2.957, 4.522, 15.728], [2.258, 9.888, 12.308], [1.627, 2.932, 8.385], [8.802, 3.104, 6.864], [10.193, 9.647, 10.074], [5.395, 8.51, 7.369], [6.852, 3.969, 9.29], [7.154, 1.329, 10.31], [4.014, 6.663, 10.437], [9.749, 0.4, 6.856], [2.838, 5.842, 6.511], [1.832, 3.663, 9.867], [8.571, 6.208, 11.051], [2.27, 6.986, 13.901], [6.639, 9.308, 8.105], [1.596, 1.596, 6.165], [1.532, 3.874, 15.311], [2.412, 4.269, 6.226], [3.48, 8.91, 12.642], [4.727, 0.781, 10.341], [9.667, 7.594, 5.862], [8.064, 9.692, 5.346], [2.668, 6.617, 9.656], [0.899, 9.18, 9.107], [7.376, 5.182, 8.357], [8.44, 5.97, 9.406], [0.199, 4.759, 15.036], [1.736, 5.275, 10.086], [4.183, 6.397, 20.789], [3.853, 8.147, 22.6], [2.704, 9.897, 22.174], [6.662, 4.647, 22.554], [8.648, 2.864, 16.795], [9.106, 8.15, 22.597], [6.704, 9.9, 20.594], [-0.12, 9.848, 16.946], [0.041, 1.147, 21.068], [7.96, 0.952, 18.246], [5.297, 4.646, 21.075], [7.93, 8.087, 18.472], [2.707, 2.897, 22.172], [1.41, 4.652, 22.55], [3.438, 3.132, 18.064], [6.71, 6.391, 20.592], [5.749, 2.936, 16.894], [6.769, 9.79, 18.372], [4.18, 2.897, 20.781], [4.179, 9.9, 20.789], [9.432, 6.401, 20.784], [1.408, 1.147, 22.54], [9.105, 4.652, 22.6], [1.148, 9.932, 18.505], [2.515, 8.468, 18.135], [7.96, 6.398, 22.177], [5.295, 1.149, 21.079], [9.103, 1.143, 22.596], [7.959, 2.898, 22.182], [10.263, 0.747, 14.741], [1.455, 2.901, 20.588], [1.567, 2.697, 18.482], [4.434, 4.638, 17.072], [6.711, 2.898, 20.596], [2.512, 0.81, 17.866], [9.431, 2.901, 20.792], [0.244, 1.224, 18.989], [8.896, 0.834, 16.3], [9.425, 9.897, 20.779], [6.664, 8.147, 22.546], [9.65, 4.65, 17.012], [1.455, 9.894, 20.587], [1.459, 6.397, 20.587], [7.104, 2.853, 18.404], [6.96, 6.275, 18.403], [3.85, 1.152, 22.6], [4.23, 7.977, 17.205], [2.707, 6.396, 22.175], [3.277, 6.125, 17.876], [4.356, 1.347, 17.23], [1.474, 6.614, 18.508], [5.163, 7.607, 13.957], [0.512, 4.604, 18.776], [9.712, 8.062, 14.863], [0.046, 4.651, 21.073], [0.268, 6.544, 16.986], [1.412, 8.149, 22.544], [8.198, 4.593, 18.633], [0.166, 8.161, 19.012], [7.958, 9.897, 22.176], [6.661, 1.152, 22.555], [9.225, 7.969, 16.727], [5.415, 8.122, 18.923], [3.852, 4.643, 22.595], [0.045, 8.151, 21.069], [5.293, 8.148, 21.076], [7.867, 1.018, 14.475], [5.532, 1.177, 18.94], [5.607, 4.66, 18.9], [7.768, 9.606, 16.42], [5.186, 9.91, 17.023], [3.906, 1.5, 15.275], [0.901, 3.094, 16.65], [5.517, 7.592, 11.614], [6.378, 9.627, 14.342], [5.57, 6.396, 16.854], [1.069, 9.337, 14.989], [8.267, 6.147, 16.701], [3.349, 8.647, 15.474], [0.183, 6.494, 13.517]]}, "run_times": ["melt and quench of 2 cells with the learned potential PET-MAD, 64 runs (152 atoms): 1,801 to 5,402 s each on 4 vCPUs (AMD EPYC, Intel Xeon).", "r²SCAN relaxation, 128 runs (152 atoms): 85 to 883 s each on 16 vCPUs (AMD EPYC, Intel Xeon).", "HSE06 single point, 4 runs (152 atoms): 352 to 643 s each on 16 vCPUs (AMD EPYC, Intel Xeon)."]}